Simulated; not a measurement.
{"formula": "Ba2GdInSe5", "space_group": "Cmc2_1", "property": "relaxed structure and ground state", "method": {"name": "r²SCAN0", "program": "dft", "in_general": "The crystal is relaxed with density functional theory in a plane-wave PAW code, using r²SCAN0, a hybrid of r²SCAN with a quarter of exact exchange, with spin. DFT starts from a learned potential's guess (PET-MAD or PET-OMat) where that lies near the starting structure, and from the starting structure too where the guess goes far. A few collinear magnetic orders are tried wherever a moment survives, and the relaxation keeps the starting symmetry unless such an order lowers it. All this is at 0 K, for perfectly ordered crystals, without zero-point energy, spin–orbit coupling, a Hubbard U or long-range dispersion forces. Here r²SCAN relaxes each crystal first and searches its magnetic orders. r²SCAN0 then relaxes it again on a coarser k-mesh, and its energy is corrected to the usual mesh by the change that r²SCAN shows between the two. In HSE06, where we tested it, that leaves an error of about 2 meV per atom in an insulator, and up to 20 in a metal. Where both functionals give a crystal no moments and a gap of over 0.15 eV, and r²SCAN shows that the coarser mesh displaces its structure, that is corrected in the same way."}, "values": {"volume_Å3_per_atom": 30.48, "density_g_per_cm3": 5.7, "formation_energy_eV_per_atom": -2.029, "band_gap_eV": 3.03, "least_direct_gap_eV": 3.03, "magnetic_order": "antiferromagnetic", "net_spin_moment_μB_per_formula_unit": 0.0, "largest_atomic_spin_moment_μB": 7.02}, "structure": {"cell": {"a": 4.294, "b": 19.04, "c": 13.421}, "sites": [["Ba", "4a", 0, 0.1168, 0], ["Ba", "4a", 0, 0.131, 0.3656], ["Gd", "4a", 0, 0.2104, 0.6615], ["In", "4a", 0, 0.4462, 0.2448], ["Se", "4a", 0, 0.0494, 0.6342], ["Se", "4a", 0, 0.291, 0.0202], ["Se", "4a", 0, 0.3138, 0.3109], ["Se", "4a", 0, 0.3561, 0.6798], ["Se", "4a", 0, 0.4959, 0.9128]], "relaxed_in": "r²SCAN0", "starting_structure": "a measured one from the Crystallography Open Database", "before_relaxation": {"space_group": "Cmc2_1", "cell": {"a": 4.269, "b": 18.79, "c": 13.269}, "sites": [["Ba", "4a", 0, 0.1166, 0], ["Ba", "4a", 0, 0.1319, 0.3678], ["Gd", "4a", 0, 0.2109, 0.664], ["In", "4a", 0, 0.4485, 0.2447], ["Se", "4a", 0, 0.0491, 0.6321], ["Se", "4a", 0, 0.2909, 0.0217], ["Se", "4a", 0, 0.3138, 0.314], ["Se", "4a", 0, 0.3581, 0.6814], ["Se", "4a", 0, 0.495, 0.9157]]}}, "measured": ["Measured at 153 K: a = 4.269 Å, b = 18.790 Å and c = 13.269 Å (Yin et al., Inorganic Chemistry, 2012; COD 4329521). The relaxed volume is 3.1% larger. In the measured cell, the relaxed fractional coordinates put every atom within 0.05 Å of its measured place."], "notes_on_the_results": {"notes": ["Relaxed Ba₂GdInSe₅: space group Cmc2_1, 18 atoms in the primitive cell, 30.48 Å³ per atom, 5.70 g/cm³", "Neighbours: Ba1 and Ba2 have 8 Se at 3.27 to 3.93 Å [more Se from 4.63 Å]. Gd has 6 Se at 2.79 to 3.09 Å [GdSe₆ octahedron, uneven bonds, angles 84 to 97°]. In has 4 Se (1 at 2.51, 2 at 2.61 and 1 at 2.67 Å) [InSe₄, with angles of 97, 103, 111 and 120°]. Se1 has 2 In at 2.61 Å (111° apart), 1 Gd at 3.09 Å and 2 Ba at 3.64 and 3.93 Å. Se2 has 2 Gd at 2.87 Å (97° apart) and 3 Ba at 3.33 Å. Se3 has 1 In at 2.67 Å, 2 Gd at 2.97 Å and 3 Ba (1 at 3.56 and 2 at 3.58 Å). Se4 has 1 Gd at 2.79 Å and 4 Ba (2 at 3.27 and 2 at 3.30 Å). Se5 has 1 In at 2.51 Å and 4 Ba (2 at 3.29 and 2 at 3.36 Å). The shortest Gd–In distance is 3.84 Å.", "Formation energy: −2.029 eV per atom, from bcc Ba (space group Im-3m), hcp Gd (space group P6_3/mmc, antiferromagnetic in the lowest state that our search found in r²SCAN0, unlike the real metal), tetragonal In (space group I4/mmm) and trigonal Se (space group P3_121).", "Magnetism: undecided, since r²SCAN0 can't rank its best parallel and opposed orders. The results here are for the one that is antiferromagnetic, with no net moment. Spins are opposed in all of the Gd–Gd pairs at 4.29 Å. The spins form (110) layers 1.8 to 2.4 Å apart, two up and two down. The moments within atomic spheres, whose radii are about 0.4 of each atom's shortest bond and so grow with it, are Gd ±7.02 μB. r²SCAN searched the magnetic orders from seven collinear starts, and its best with opposed spins was then relaxed in r²SCAN0, as were parallel spins. In r²SCAN0 it lies 0.5 meV per Gd below them, which is too little to rank them. The order that can't be ranked against this one has a net moment. In r²SCAN itself, the best order with opposed spins lies 0.9 meV per Gd below parallel spins.", "r²SCAN had relaxed the crystal to 30.62 Å³ per atom.", "Band gap (r²SCAN0): 3.03 eV, direct. That is in the zone of the magnetic cell, which is twice as large as the crystal's primitive cell and folds its bands. On this structure r²SCAN's gap is 1.66 eV, and direct."]}, "run_times": {"this_calculation": ["r²SCAN single point, 8 runs (spin-polarised): from 18 s (18 atoms, 10 k-points, light settings) to 50 s (18 atoms, 20 k-points) on 4 vCPUs, summing to 4.1 min.", "r²SCAN single point, 9 runs (spin-polarised): from 23 s (36 atoms, 10 k-points, light settings) to 2.6 min (36 atoms, 40 k-points) on 16 vCPUs, summing to 7.8 min.", "r²SCAN relaxation (18 atoms, 20 k-points, spin-polarised, 5 steps): 43 s on 16 vCPUs (AMD EPYC).", "r²SCAN0 single point, 2 runs (36 atoms, spin-polarised): 36 s (4 k-points) and 1.7 min (6 k-points) on 32 vCPUs (AMD EPYC).", "r²SCAN0 single point (18 atoms, 12 k-points, spin-polarised): 79 s on 16 vCPUs (AMD EPYC).", "PBEsol+U single point, 2 runs (spin-polarised): 18 s (18 atoms, 10 k-points) and 28 s (36 atoms, 4 k-points) on 4 vCPUs (AMD EPYC).", "r²SCAN0 single point (36 atoms, 6 k-points, spin-polarised): 17 min on 32 vCPUs (AMD EPYC).", "r²SCAN0 single point (18 atoms, 12 k-points, spin-polarised): 4.7 min on 16 vCPUs (AMD EPYC).", "r²SCAN0 relaxation (36 atoms, 6 k-points, spin-polarised, 5 steps): 4.9 min on 32 vCPUs (AMD EPYC).", "r²SCAN0 relaxation (18 atoms, 12 k-points, spin-polarised, 5 steps): 6.0 min on 16 vCPUs (Intel Xeon).", "r²SCAN single point with band energies, 2 runs (36 atoms, 40 k-points, spin-polarised): 1.7 min (bands at 7 k-points) and 3.4 min (bands at 64 k-points) on 16 vCPUs (AMD EPYC).", "Together these used 20 vCPU-hours."]}}